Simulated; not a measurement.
{"formula": "LiEuAs", "space_group": "Pnma", "property": "orbital make-up of the electronic states", "method": {"name": "r²SCAN, with Löwdin's projections of the states", "program": "our DFT code", "known_error": "In our tests on 61 crystals, our DFT code and VASP agreed within 0.05 eV on a centre and 1 point on a share nine times in ten, but another choice of orbitals often changes a share by 10 to 60% of itself, and typically moves a centre by 0.1 eV, or by 0.3 for an early metal's d and 0.7 for a metal's p."}, "notes": ["Our DFT code projects the states on free atoms' orbitals, made orthogonal by Löwdin's method, and our own script averages over energy, so counts and shares are approximate.", "A shell's centre is the mean energy of the middle 80% of its filled states, over all its element's atoms, and its marks are the means around their 10% and 90% points. Its count includes its share of the bonds, so a formally empty shell has one too.", "Energies are from the Fermi level, and states are counted down to −12 eV, or −17 for Eu 5d, As 4s and As 4p. A shell may have gaps between its marks, so its centre is a mean and needn't be a level. Weight in a distant band can pull a mark far out, and the centre too.", "Densities of states are of both spins, and are converged to about 5%, except beside narrow peaks and in dips. Those at the Fermi level are averaged over about 0.1 eV, so beside a steep edge they take in its tail.", "The rest of the states lies in shells that aren't named, such as most elements' outer s, or in no orbital, as between the atoms. Most metals' empty p shells aren't projected on, so their neighbours' counts and shares take in part of that weight.", "The d shell of Eu is wide enough to take in part of the neighbours' states, so its weight in the filled states and at the Fermi level can be too high.", "These states are calculated without spin–orbit coupling, which would split Eu 4f.", "The remaining notes are on the crystal's structure and ground state.", "r²SCAN can make the volume of a compound of divalent Eu 5% too small.", "r²SCAN can choose the wrong magnetic order in a metal."], "caution": "The crystal's structure or ground state is in some doubt; see the notes after the results.", "structure": {"cell": {"a": 7.44, "b": 4.443, "c": 7.951}, "sites": [["Li", "4c", 0.1569, 0.25, 0.072], ["Eu", "4c", 0.0095, 0.25, 0.7042], ["As", "4c", 0.2736, 0.25, 0.4039]], "relaxed_in": "r²SCAN", "starting_structure": "a calculated one from the Materials Project"}, "values": {"filled_shells": {"Eu 5d": {"electrons_per_atom": 1.5, "centre_eV": null, "lower_mark_eV": null, "upper_mark_eV": -1.3}, "Eu 4f": {"electrons_per_atom": 6.9, "centre_eV": -0.33, "lower_mark_eV": -0.4, "upper_mark_eV": -0.2}, "As 4s": {"electrons_per_atom": 1.5, "centre_eV": -10.74, "lower_mark_eV": -11.0, "upper_mark_eV": -10.4}, "As 4p": {"electrons_per_atom": 4.1, "centre_eV": -2.7, "lower_mark_eV": -3.8, "upper_mark_eV": -1.9}}, "states_at_the_fermi_level_per_eV_per_atom": 0.13, "mean_states_per_eV_per_atom_in_ranges_from_the_fermi_level": {"−1.5 to 0 eV": 1.57, "−0.3 to 0 eV": 2.8, "0 to 0.3 eV": 0.12, "0 to 1.5 eV": 0.34}, "shares_at_the_fermi_level_percent": {"Eu 4f": 65, "Eu 5d": 25, "As 4p": 7, "the rest": 3}, "states_at_the_fermi_level_per_eV_per_atom_of_its_element": {"Eu 5d": 0.1, "Eu 4f": 0.26, "As 4s": 0.001, "As 4p": 0.029}}, "ground_state": {"method": "r²SCAN", "program": "our DFT code", "energy_above_hull_meV_per_atom": 0, "magnetic_order": "ferromagnetic"}, "notes_on_the_results": {"notes": ["Part of Eu 5d lies far down, among the s bands, which pull its lower mark down to −10.6 eV, and can pull its centre too, which comes out at −3.56 eV, so neither is given as a value.", "Within 1.5 eV of the Fermi level the density of states, per eV and atom and averaged over about 0.1 eV, is highest (9.33) at −0.35 eV. It stays above half of that from −0.42 to −0.23 eV. Unaveraged, it is under 0.002, as in a gap or a very light band, from about −1.07 to −0.47 eV.", "The remaining notes are on the crystal's structure and ground state.", "r²SCAN puts europium's filled 4f states too high, which often closes a gap, and then makes its magnetic order unreliable. In that functional the crystal's electrons nearly fill whole bands, so the real one may well be a semiconductor."]}, "run_times": {"this_property": ["Our DFT code, r²SCAN single point with density of states (12 atoms, 200 k-points, 1,215-point k-mesh for the density of states, spin-polarised): 75 s on 16 vCPUs (AMD EPYC)."]}}